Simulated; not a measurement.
{"formula": "MoAlB", "space_group": "Cmcm", "property": "vacancy", "of": {"defect": "B vacancy", "charge": 0}, "method": {"name": "r²SCAN supercell, relaxed in a fixed cell", "program": "dft", "known_error": "In 25 pure metals the vacancy's energy was 0.3 eV from the measured one on average and up to 1.1 eV off; no alloy or metallic compound was checked, and of magnetic compounds only two oxides, whose O vacancies were 0.3 and 0.9 eV too high."}, "notes": ["It is in a supercell of 72 atoms that repeats every 9.6 Å.", "In the compound the chemical potential of B is at most its element's, and wherever it is lower, the vacancy costs less by as much."], "values": {"formation_energy_with_its_atom_put_in_its_element_eV": 1.07, "the_same_with_no_atom_moved_eV": 1.31, "element_as": "α-rhombohedral B (space group R-3m)", "change_of_net_moment_muB": 0.0}, "structure": {"cell": {"a": 3.203, "b": 13.976, "c": 3.098}, "sites": [["Mo", "4c", 0, 0.0893, 0.25], ["Al", "4c", 0, 0.3014, 0.25], ["B", "4c", 0, 0.4664, 0.25]], "relaxed_in": "r²SCAN", "starting_structure": "a measured one from the Crystallography Open Database"}, "ground_state": {"method": "r²SCAN", "program": "dft", "energy_above_hull_meV_per_atom": 0, "magnetic_order": "none"}, "notes_on_the_results": {"notes": ["Relaxing moves the nearest atoms: 2 B by 0.08 Å inwards.", "A learned potential (PET-OMat) gave DFT its first guess, and found no other low minimum by pushing the atoms around this vacancy."]}, "run_times": {"this_property": ["The learned potential PET-OMat, relaxations of a supercell with a vacancy (71 atoms, 1 defect position): 38 s on 16 vCPUs (AMD EPYC).", "r²SCAN relaxation in a fixed cell, 2 runs (3×3×3 k-mesh, 4 steps): 27 s (71 atoms) and 33 s (72 atoms) on 16 vCPUs (AMD EPYC).", "r²SCAN single point, 4 runs (71 atoms): from 26 s (3×3×3 k-mesh) to 1.7 min (192 k-points) on 16 vCPUs (AMD EPYC), summing to 3.5 min.", "r²SCAN single point, 2 runs (6 atoms): 4 s (324 k-points) and 45 s (2,304 k-points) on 4 vCPUs.", "Together these used 85 vCPU-minutes.", "Its runs, timed or not, include those on the perfect crystal, but not any shared ones behind its element's energy."]}}